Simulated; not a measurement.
{"formula": "BaCaO2", "space_group": "Pnma", "property": "point defect", "of": {"defect": "Li on Ca's site"}, "method": {"name": "DD-RSH-CAM supercell at one k-point, with the atoms held where r²SCAN left them after a search in PBEsol, and corrected for its size", "program": "VASP 6.6.1, with our DFT code for the band gap and the permittivities, and pydefect 0.10.1 for the correction", "known_error": "Four deep acceptors' levels were 0.4 to 1.2 eV deeper than measured."}, "notes": ["Charges from +1 to −1 were calculated, in a supercell of 64 atoms whose images lie 9.7 Å apart. There, at one mean-value k-point, away from Γ, VASP relaxed eleven defect structures with PBEsol, and then, with r²SCAN, the best at each charge that the defect held. A relaxation stops, often at its first step in the second functional, once it is predicted to gain under 4 meV more in the first or 8 meV in the second, and that gain is counted. One that runs out of steps may have up to 50 meV left. The size correction (after Kumagai and Oba) uses a static permittivity of 15.0 to 18.8 by axis.", "This Li has no valence electron left to give once the defect's charge is −1, so at +1 the further holes are on the host's atoms. Only the nearest neighbours are listed, so longer bonds may be left out.", "The remaining notes are on the crystal's structure and ground state.", "The gap in r²SCAN is typically 20 to 30% too narrow, by our tests."], "caution": "Some of these results are doubtful; see the notes after them.", "values": {"host_band_gap_eV": 5.66, "stable_charges": [1, 0, -1], "further_charges_may_be_stable": true, "transition_levels": [{"charges": "+1/0", "above_valence_band_eV": 1.31, "below_conduction_band_eV": 4.35}, {"charges": "0/-1", "above_valence_band_eV": 1.79, "below_conduction_band_eV": 3.88}]}, "structure": {"cell": {"a": 6.256, "b": 3.713, "c": 12.127}, "sites": [["Ba", "4c", 0.0896, 0.25, 0.1421], ["Ca", "4c", 0.413, 0.25, 0.8926], ["O", "4c", 0.1561, 0.25, 0.752], ["O", "4c", 0.2158, 0.25, 0.4817]], "relaxed_in": "r²SCAN", "starting_structure": "a calculated one from the Materials Project"}, "ground_state": {"method": "r²SCAN", "program": "our DFT code", "energy_above_hull_meV_per_atom": 59, "magnetic_order": "none"}, "notes_on_the_results": {"notes": ["VASP then ran DD-RSH-CAM on three of the defect's structures and on the perfect cell, with the atoms held. Those are the states that were stable in r²SCAN or might become so, and the hybrid hasn't tested any other charge. The valence-band top is the perfect cell's highest level, moved by r²SCAN's step from its k-point to the true top, and the gap of 5.7 eV is DD-RSH-CAM's by our DFT code. DD-RSH-CAM's share of exact exchange falls from 100% at short range to 26% at long range, which is the inverse of the crystal's electronic permittivity, and is half way between at 0.4 Å.", "As the Fermi level rises through the gap, the defect's charge goes from +1 to 0, then −1. (+1/0) lies 1.31 eV above the valence-band top and 4.35 eV below the conduction-band bottom. (0/−1) lies 1.79 eV above the valence-band top and 3.88 eV below the conduction-band bottom.", "Counting from the valence-band top, the study from r²SCAN's energies, in HSE06's gap of 4.3 eV, has (0/−1) at 0.86 eV. That puts (0/−1) 3.40 eV below HSE06's conduction-band bottom. That study's energy at a charge of 0 isn't plain r²SCAN's, whose self-interaction tends to spread a carrier. The trapped hole's energy is taken from its orbital, as calculated in the same structure without that carrier.", "At a charge of −1, it has 3 O at 2.13 Å, where Ca had 5 O at 2.29 to 2.43 Å (of which 2 O are now 2.67 to 2.94 Å away), and lies 0.4 Å off the site. At a charge of 0, with one unpaired electron and 82% of the atoms' spin on one O, it has 3 O at 2.10 Å, where Ca had 5 O at 2.29 to 2.43 Å (of which 2 O are now 2.66 to 2.88 Å away), and lies 0.4 Å off the site. At a charge of +1, it has 5 O at 1.95 to 2.36 Å, where Ca had 5 O at 2.29 to 2.43 Å, and lies 0.4 Å off the site, and 2 O atoms have moved 0.9 to 1.0 Å towards the defect's site, and two O have formed a bond of 1.54 Å.", "At a charge of +1, DD-RSH-CAM leaves a force of 1.3 eV/Å, net of any in the perfect cell, on an atom, so that state might gain up to some tenths of an eV by relaxing. With self-interaction taken out, the study in r²SCAN traps a hole 0.86 eV from the valence-band top, at a charge of 0. Methods can differ by half an eV or more on such a carrier, even on one structure.", "No starting structure put a second hole into the first one's distortion, so a state with two may lie lower than any here, which would deepen its level or add one.", "In the study in r²SCAN, the last hole at a charge of +1 is bound hardly more deeply, if at all, than one that traps itself in the perfect crystal, which gains 0.44 eV with its self-interaction avoided. So it may belong or pass to the host, and that charge may not be stable. In our tests on nine oxides of Zn, Cd or main-group metals, DD-RSH-CAM's gap was always wider than the measured one, by 0.7 eV on average. So this gap may be too wide, and levels may lie nearer one edge or both than is given."]}, "run_times": {"this_property": ["Our DFT code, r²SCAN DFPT permittivity and Born charges with their ground state (16 atoms, 30 k-points, further k-points of its own for the field's response): 13 s on 16 vCPUs (AMD EPYC).", "Our DFT code, RPA@r²SCAN dielectric matrix at one q-point with its ground state (16 atoms, 4 k-points, 1,175 empty bands, 150 eV screening cutoff): 52 s on 16 vCPUs (AMD EPYC).", "Our DFT code, DD-RSH-CAM single point (16 atoms, 30 k-points): 51 s on 16 vCPUs (AMD EPYC).", "Our DFT code, DD-RSH-CAM's screened stand-in single point with band energies (16 atoms, 30 k-points, bands at 1 k-point): 92 s on 16 vCPUs (AMD EPYC).", "Our DFT code, r²SCAN single point (16 atoms, 30 k-points): 11 s on 4 vCPUs (AMD EPYC).", "Our DFT code, HSE06 single point with band energies (16 atoms, 30 k-points, bands at 1 k-point): 40 s on 16 vCPUs (AMD EPYC).", "Our DFT code, r²SCAN single point with band energies (16 atoms, 64 k-points, bands at 4 k-points): 14 s on 4 vCPUs (AMD EPYC).", "Our DFT code, r²SCAN DFPT Γ-point phonons, permittivity and Born charges with their ground state (16 atoms, 30 k-points, further k-points of its own for the field's response): 34 s on 16 vCPUs (AMD EPYC).", "pydefect, finite-size charge corrections, 23 runs: 2 to 5 s each on 4 vCPUs (AMD EPYC), summing to 66 s.", "Its runs, timed or not, include those on the perfect crystal, and the semilocal search for the defect's structures."]}}